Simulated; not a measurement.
{"formula": "C3H9AsN6O4", "space_group": "P-1", "property": "band gap under pressure", "method": {"name": "r²SCAN+rVV10, from cells of slightly less and more volume with the shape and atoms relaxed, at 0 K", "program": "dft", "known_error": "In our tests of r²SCAN on nine mostly stiff crystals without moments, the gap's dE/d ln V was on average 1.0 eV from the measured one and its dE/dP 7 meV per GPa, though a soft crystal's error per GPa can be many times that."}, "notes": ["Its molecules, chains or layers are only weakly bound to one another, so the modulus, and any slope per GPa, is rough.", "The remaining notes are on the crystal's structure and ground state.", "In a crystal of molecules, the gap in r²SCAN+rVV10 was typically 35 to 45% narrower than by G₀W₀ in our tests."], "caution": "Some of these results are doubtful; see the notes after them.", "structure": {"cell": {"a": 4.651, "b": 9.163, "c": 10.312, "alpha": 82.2, "beta": 87.79, "gamma": 82}, "sites": [["C", "2i", 0.0785, 0.3313, 0.3769], ["C", "2i", 0.057, 0.8699, 0.7152], ["C", "2i", 0.2353, 0.8148, 0.5167], ["H", "2i", -0.0608, 0.9049, 0.9018], ["H", "2i", 0.1884, 0.5244, 0.4248], ["H", "2i", 0.1521, 0.7463, 0.127], ["H", "2i", 0.1469, 0.0316, 0.8192], ["H", "2i", 0.2473, 0.2673, 0.2009], ["H", "2i", 0.3083, 0.4804, 0.2739], ["H", "2i", 0.2994, 0.5672, 0.8897], ["H", "2i", 0.3949, 0.7905, 0.3342], ["H", "2i", 0.4805, 0.0666, 0.5942], ["As", "2i", 0.3662, 0.3188, 0.9367], ["O", "2i", 0.1451, 0.1925, 0.9306], ["O", "2i", 0.1847, 0.4871, 0.8699], ["O", "2i", 0.345, 0.708, 0.1724], ["O", "2i", 0.4874, 0.3212, 0.0862], ["N", "2i", 0.105, 0.2437, 0.2795], ["N", "2i", 0.0276, 0.948, 0.815], ["N", "2i", 0.0892, 0.6967, 0.5187], ["N", "2i", 0.2334, 0.4439, 0.3642], ["N", "2i", 0.2303, 0.9018, 0.6132], ["N", "2i", 0.4021, 0.8464, 0.4123]], "relaxed_in": "r²SCAN+rVV10", "starting_structure": "a calculated one from the Materials Cloud three-dimensional crystals database, as copied in the data set Massive Atomic Diversity"}, "values": {"gap_slope_with_pressure_meV_per_GPa": -53.9, "gap_slope_with_log_volume_eV": 1.02, "least_direct_gap_slope_with_log_volume_eV": 0.89, "hydrostatic_bulk_modulus_GPa": 18.9}, "ground_state": {"method": "r²SCAN+rVV10", "program": "dft", "energy_above_hull_meV_per_atom": 53, "band_gap_eV": 4.59, "magnetic_order": "none"}, "notes_on_the_results": {"notes": ["With 2% less and more volume (steps of 0.02 in ln V), and the shape and atoms relaxed, the pressure changes by +0.41 and −0.34 GPa, which is a bulk modulus of 18.9 GPa. Each 1% of volume changes a by 0.20%, b by 0.40% and c by 0.26%, and the angles too.", "The r²SCAN+rVV10 gap changes by −21 meV when squeezed and by +20 meV when stretched, so dE/d ln V is 1.02 eV and dE/dP is −53.9 meV per GPa.", "The least direct gap changes by −19 meV when squeezed and by +17 meV when stretched, so its dE/d ln V is 0.89 eV and its dE/dP is −46.9 meV per GPa.", "A slope of under 1 eV in the volume is within the method's error, so even its sign is unsure.", "The remaining notes are on the crystal's structure and ground state.", "The crystal's relaxation moved far from the starting structure."]}, "run_times": {"this_property": ["r²SCAN+rVV10 relaxation in a fixed cell, 11 runs (46 atoms, 96 k-points): from 21 s (1 step) to 74 s (8 steps) on 16 vCPUs (AMD EPYC), summing to 9.8 min.", "r²SCAN+rVV10 single point with band energies, 3 runs (46 atoms): from 14 s (24 k-points, bands at 46 k-points) to 15 s (20 k-points, bands at 46 k-points) on 16 vCPUs (AMD EPYC), summing to 43 s.", "Together these used 2.8 vCPU-hours."]}}